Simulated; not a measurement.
{"series": "Monolayers with NH on the site of an anion", "what_changes": "the host", "about": "These values are gathered from the members' own records, and the series may have further members that aren't given here. A pair of members is compared in the methods that have both. The methods disagree on it if two put it in opposite orders, each by more than any stated margin, and it's otherwise too close to tell if one is within that margin. Signs are counted likewise. A percentage is null where the mean size is within the margin. Agreement between methods doesn't show that they're right.", "quantities": [{"quantity": "the neutral defect's formation energy, with every element from its own phase, in eV", "methods_and_checks": ["Plane-wave DFT, of single defects or pairs in free-standing monolayers, in cells of 72 to 252 sites at Γ, with no spin–orbit coupling. Each charge's lowest shape and spin was searched for, and charged cells are corrected to a lone defect. HSE06, r²SCAN+rVV10 and rev-vdW-DF2 are relaxed on their own lattices. The screened hybrid, whose exact exchange follows the sheet's screening, is a single point on HSE06's structure. X_Y is X on a site of Y, v a vacancy, ad an adatom and i an interstitial. The levels missed their lab check, by about 15% of the gap against 12 that were measured on substrates, and ordered those no better than chance. HSE06's type of doping was right in 24 of 26 cases. No formation energy was checked against a measurement."], "members": [{"member": "NH_S in MoS₂", "HSE06": 0.28, "r²SCAN+rVV10": 0.08, "rev-vdW-DF2": 0.14}, {"member": "NH_S in WS₂", "HSE06": 0.13, "r²SCAN+rVV10": -0.08, "rev-vdW-DF2": -0.01}, {"member": "NH_Se in WSe₂", "HSE06": -0.05, "r²SCAN+rVV10": -0.33, "rev-vdW-DF2": -0.32}, {"member": "NH_Se in MoSe₂", "HSE06": 0.19, "r²SCAN+rVV10": -0.08, "rev-vdW-DF2": -0.09}, {"member": "NH_Te in MoTe₂", "HSE06": -0.01, "r²SCAN+rVV10": -0.33, "rev-vdW-DF2": -0.34}, {"member": "NH_Se in InSe", "HSE06": 1.0, "r²SCAN+rVV10": 0.68, "rev-vdW-DF2": 0.69}, {"member": "NH_S in HfS₂", "HSE06": 0.19, "r²SCAN+rVV10": 0.01, "rev-vdW-DF2": 0.04}, {"member": "NH_S in ZrS₂", "HSE06": 0.3, "r²SCAN+rVV10": 0.14, "rev-vdW-DF2": 0.16}, {"member": "NH_Se in HfSe₂", "HSE06": -0.08, "r²SCAN+rVV10": -0.34, "rev-vdW-DF2": -0.36}, {"member": "NH_Se in PtSe₂", "HSE06": 1.6, "r²SCAN+rVV10": 1.27, "rev-vdW-DF2": 1.24}, {"member": "NH_S in PtS₂", "HSE06": 1.18, "r²SCAN+rVV10": 0.97, "rev-vdW-DF2": 1.0}, {"member": "NH_S in SnS₂", "HSE06": 0.45, "r²SCAN+rVV10": 0.25, "rev-vdW-DF2": 0.34}, {"member": "NH_Se in SnSe₂", "HSE06": 0.61, "r²SCAN+rVV10": 0.34, "rev-vdW-DF2": 0.39}, {"member": "NH_Se in GaSe", "HSE06": 0.51, "r²SCAN+rVV10": 0.23, "rev-vdW-DF2": 0.27}, {"member": "NH_S in GaS", "HSE06": 0.42, "r²SCAN+rVV10": 0.22, "rev-vdW-DF2": 0.29}, {"member": "NH_Te in GaTe", "HSE06": 0.47, "r²SCAN+rVV10": 0.12, "rev-vdW-DF2": 0.17}, {"member": "NH_O in SnO", "HSE06": 2.95, "r²SCAN+rVV10": 3.07, "rev-vdW-DF2": 3.02}, {"member": "NH_S in SnS", "HSE06": 1.05, "r²SCAN+rVV10": 0.83, "rev-vdW-DF2": 0.96}, {"member": "NH_Se in SnSe", "HSE06": 1.13, "r²SCAN+rVV10": 0.8, "rev-vdW-DF2": 0.89}, {"member": "NH_S in GeS", "HSE06": 0.63, "r²SCAN+rVV10": 0.43, "rev-vdW-DF2": 0.58}, {"member": "NH_Se in GeSe", "HSE06": 0.7, "r²SCAN+rVV10": 0.42, "rev-vdW-DF2": 0.58}, {"member": "NH_S in MoSSe", "HSE06": 0.47, "r²SCAN+rVV10": 0.27, "rev-vdW-DF2": 0.31}, {"member": "NH_S in WSSe", "HSE06": 0.33, "r²SCAN+rVV10": 0.12, "rev-vdW-DF2": 0.17}, {"member": "NH_Te in WTe₂", "HSE06": -0.33, "r²SCAN+rVV10": -0.65, "rev-vdW-DF2": -0.64}, {"member": "NH_S in PdS₂", "HSE06": 1.01, "r²SCAN+rVV10": 0.82, "rev-vdW-DF2": 0.84}], "agreement": {"margin": 0.1, "all methods": {"on_each_member's_sign": {"agree": 18, "disagree": 0, "too_close_to_tell": 7}, "on_each_pair's_order": {"agree": 258, "disagree": 0, "too_close_to_tell": 42}}, "r²SCAN+rVV10 against HSE06": {"on_each_member's_sign": {"agree": 18, "disagree": 0, "too_close_to_tell": 7}, "on_each_pair's_order": {"agree": 261, "disagree": 0, "too_close_to_tell": 39}, "mean_difference": -0.235, "mean_absolute_difference_as_percent_of_the_mean_size": 38.0, "mean_absolute_difference_in_changes_between_members_as_percent_of_their_mean_size": 13.2}, "rev-vdW-DF2 against HSE06": {"on_each_member's_sign": {"agree": 19, "disagree": 0, "too_close_to_tell": 6}, "on_each_pair's_order": {"agree": 260, "disagree": 0, "too_close_to_tell": 40}, "mean_difference": -0.192, "mean_absolute_difference_as_percent_of_the_mean_size": 30.8, "mean_absolute_difference_in_changes_between_members_as_percent_of_their_mean_size": 16.6}}}, {"quantity": "the (+1/0) level, in eV above the middle of each method's own gap", "methods_and_checks": ["Plane-wave DFT, of single defects or pairs in free-standing monolayers, in cells of 72 to 252 sites at Γ, with no spin–orbit coupling. Each charge's lowest shape and spin was searched for, and charged cells are corrected to a lone defect. HSE06, r²SCAN+rVV10 and rev-vdW-DF2 are relaxed on their own lattices. The screened hybrid, whose exact exchange follows the sheet's screening, is a single point on HSE06's structure. X_Y is X on a site of Y, v a vacancy, ad an adatom and i an interstitial. The levels missed their lab check, by about 15% of the gap against 12 that were measured on substrates, and ordered those no better than chance. HSE06's type of doping was right in 24 of 26 cases. No formation energy was checked against a measurement."], "members": [{"member": "NH_S in MoS₂", "note": "No such level was found in or near the gap."}, {"member": "NH_S in WS₂", "note": "No such level was found in or near the gap."}, {"member": "NH_Se in WSe₂", "note": "No such level was found in or near the gap."}, {"member": "NH_Se in MoSe₂", "note": "No such level was found in or near the gap."}, {"member": "NH_Te in MoTe₂", "note": "No such level was found in or near the gap."}, {"member": "NH_Se in InSe", "note": "HSE06's gap is 2.27 eV. In HSE06 and the screened hybrid the perfect sheet's own level for trapped holes is deeper than this one or within 0.2 eV of it, so in this step the defect holds them little better, if at all. At the charge +1, r²SCAN+rVV10 has another shape or spin than HSE06, and rev-vdW-DF2 starts from that. At the charge +1 the carrier is lower when spread over the cell in r²SCAN+rVV10, where a higher state that holds it is counted.", "HSE06": -1.36, "screened hybrid": -1.38, "r²SCAN+rVV10": -2.02}, {"member": "NH_S in HfS₂", "note": "No such level was found in or near the gap."}, {"member": "NH_S in ZrS₂", "note": "No such level was found in or near the gap."}, {"member": "NH_Se in HfSe₂", "note": "No such level was found in or near the gap."}, {"member": "NH_Se in PtSe₂", "note": "No such level was found in or near the gap."}, {"member": "NH_S in PtS₂", "note": "No such level was found in or near the gap."}, {"member": "NH_S in SnS₂", "note": "No such level was found in or near the gap."}, {"member": "NH_Se in SnSe₂", "note": "No such level was found in or near the gap."}, {"member": "NH_Se in GaSe", "note": "No such level was found in or near the gap."}, {"member": "NH_S in GaS", "note": "No such level was found in or near the gap."}, {"member": "NH_Te in GaTe", "note": "No such level was found in or near the gap."}, {"member": "NH_O in SnO", "note": "HSE06's gap is 3.99 eV.", "HSE06": -1.61, "screened hybrid": -1.58, "r²SCAN+rVV10": -1.65, "rev-vdW-DF2": -1.63}, {"member": "NH_S in SnS", "note": "HSE06's gap is 2.23 eV. In HSE06 and the screened hybrid the perfect sheet's own level for trapped holes is deeper than this one or within 0.2 eV of it, so in this step the defect holds them little better, if at all. In HSE06 the charge +1 is never the lowest (negative U).", "HSE06": -1.13, "screened hybrid": -1.18, "r²SCAN+rVV10": -1.13}, {"member": "NH_Se in SnSe", "note": "HSE06's gap is 1.60 eV. At the charge +1 the carrier is lower when spread over the cell in HSE06, where a higher state that holds it is counted. In HSE06 the charge +1 is never the lowest (negative U).", "HSE06": -1.17, "screened hybrid": -1.22}, {"member": "NH_S in GeS", "note": "HSE06's gap is 2.46 eV. In HSE06 and the screened hybrid the perfect sheet's own level for trapped holes is deeper than this one or within 0.2 eV of it, so in this step the defect holds them little better, if at all. At the charge +1, r²SCAN+rVV10 has another shape or spin than HSE06, and rev-vdW-DF2 starts from that. In that shape the group has parted. At the charge +1 the carrier is lower when spread over the cell in HSE06 and r²SCAN+rVV10, where a higher state that holds it is counted.", "HSE06": -1.59, "screened hybrid": -1.64}, {"member": "NH_Se in GeSe", "note": "No such level was found in or near the gap."}, {"member": "NH_S in MoSSe", "note": "No such level was found in or near the gap."}, {"member": "NH_S in WSSe", "note": "No such level was found in or near the gap."}, {"member": "NH_Te in WTe₂", "note": "No such level was found in or near the gap."}, {"member": "NH_S in PdS₂", "note": "No such level was found in or near the gap."}]}, {"quantity": "the (0/-1) level, in eV above the middle of each method's own gap", "methods_and_checks": ["Plane-wave DFT, of single defects or pairs in free-standing monolayers, in cells of 72 to 252 sites at Γ, with no spin–orbit coupling. Each charge's lowest shape and spin was searched for, and charged cells are corrected to a lone defect. HSE06, r²SCAN+rVV10 and rev-vdW-DF2 are relaxed on their own lattices. The screened hybrid, whose exact exchange follows the sheet's screening, is a single point on HSE06's structure. X_Y is X on a site of Y, v a vacancy, ad an adatom and i an interstitial. The levels missed their lab check, by about 15% of the gap against 12 that were measured on substrates, and ordered those no better than chance. HSE06's type of doping was right in 24 of 26 cases. No formation energy was checked against a measurement."], "members": [{"member": "NH_S in MoS₂", "note": "No such level was found in or near the gap."}, {"member": "NH_S in WS₂", "note": "No such level was found in or near the gap."}, {"member": "NH_Se in WSe₂", "note": "No such level was found in or near the gap."}, {"member": "NH_Se in MoSe₂", "note": "No such level was found in or near the gap."}, {"member": "NH_Te in MoTe₂", "note": "HSE06's gap is 1.57 eV. In HSE06 and the screened hybrid the perfect sheet's own level for trapped electrons is deeper than this one or within 0.2 eV of it, so in this step the defect holds them little better, if at all.", "HSE06": 0.71, "screened hybrid": 0.82, "r²SCAN+rVV10": 0.8}, {"member": "NH_Se in InSe", "note": "No such level was found in or near the gap."}, {"member": "NH_S in HfS₂", "note": "No such level was found in or near the gap."}, {"member": "NH_S in ZrS₂", "note": "No such level was found in or near the gap."}, {"member": "NH_Se in HfSe₂", "note": "No such level was found in or near the gap."}, {"member": "NH_Se in PtSe₂", "note": "No such level was found in or near the gap."}, {"member": "NH_S in PtS₂", "note": "No such level was found in or near the gap."}, {"member": "NH_S in SnS₂", "note": "No such level was found in or near the gap."}, {"member": "NH_Se in SnSe₂", "note": "No such level was found in or near the gap."}, {"member": "NH_Se in GaSe", "note": "No such level was found in or near the gap."}, {"member": "NH_S in GaS", "note": "No such level was found in or near the gap."}, {"member": "NH_Te in GaTe", "note": "No such level was found in or near the gap."}, {"member": "NH_O in SnO", "note": "HSE06's gap is 3.99 eV.", "HSE06": 1.29, "screened hybrid": 1.23, "r²SCAN+rVV10": 1.3, "rev-vdW-DF2": 1.35}, {"member": "NH_S in SnS", "note": "HSE06's gap is 2.23 eV. In HSE06 and the screened hybrid the perfect sheet's own level for trapped electrons is deeper than this one or within 0.2 eV of it, so in this step the defect holds them little better, if at all. In HSE06 the charge -1 is never the lowest (negative U).", "HSE06": 1.22, "screened hybrid": 1.2, "r²SCAN+rVV10": 1.06}, {"member": "NH_Se in SnSe", "note": "HSE06's gap is 1.60 eV. In HSE06 and the screened hybrid the perfect sheet's own level for trapped electrons is deeper than this one or within 0.2 eV of it, so in this step the defect holds them little better, if at all. At the charge -1 the carrier is lower when spread over the cell in HSE06 and r²SCAN+rVV10, where a higher state that holds it is counted. In HSE06 the charge -1 is never the lowest (negative U).", "HSE06": 0.99, "screened hybrid": 0.96, "r²SCAN+rVV10": 0.94}, {"member": "NH_S in GeS", "note": "HSE06's gap is 2.46 eV. In HSE06 and the screened hybrid the perfect sheet's own level for trapped electrons is deeper than this one or within 0.2 eV of it, so in this step the defect holds them little better, if at all. At the charge -1 the carrier is lower when spread over the cell in r²SCAN+rVV10, where a higher state that holds it is counted.", "HSE06": 1.46, "screened hybrid": 1.42, "r²SCAN+rVV10": 1.33}, {"member": "NH_Se in GeSe", "note": "HSE06's gap is 1.91 eV. In HSE06 and the screened hybrid the perfect sheet's own level for trapped electrons is deeper than this one or within 0.2 eV of it, so in this step the defect holds them little better, if at all. In HSE06 the charge -1 is never the lowest (negative U).", "HSE06": 1.13, "screened hybrid": 1.11, "r²SCAN+rVV10": 1.14, "rev-vdW-DF2": 1.0}, {"member": "NH_S in MoSSe", "note": "No such level was found in or near the gap."}, {"member": "NH_S in WSSe", "note": "No such level was found in or near the gap."}, {"member": "NH_Te in WTe₂", "note": "No such level was found in or near the gap."}, {"member": "NH_S in PdS₂", "note": "No such level was found in or near the gap."}], "agreement": {"margin": 0.1, "all methods": {"on_each_member's_sign": {"agree": 6, "disagree": 0}, "on_each_pair's_order": {"agree": 12, "disagree": 0, "too_close_to_tell": 3}}, "screened hybrid against HSE06": {"on_each_member's_sign": {"agree": 6, "disagree": 0}, "on_each_pair's_order": {"agree": 13, "disagree": 0, "too_close_to_tell": 2}, "mean_difference": -0.01, "mean_absolute_difference_as_percent_of_the_mean_size": 4.1, "mean_absolute_difference_in_changes_between_members_as_percent_of_their_mean_size": 19.4}, "r²SCAN+rVV10 against HSE06": {"on_each_member's_sign": {"agree": 6, "disagree": 0}, "on_each_pair's_order": {"agree": 12, "disagree": 0, "too_close_to_tell": 3}, "mean_difference": -0.0383, "mean_absolute_difference_as_percent_of_the_mean_size": 6.6, "mean_absolute_difference_in_changes_between_members_as_percent_of_their_mean_size": 36.5}, "rev-vdW-DF2 against HSE06": {"on_each_member's_sign": {"agree": 2, "disagree": 0}, "on_each_pair's_order": {"agree": 1, "disagree": 0}, "mean_difference": -0.035, "mean_absolute_difference_as_percent_of_the_mean_size": 7.9, "mean_absolute_difference_in_changes_between_members_as_percent_of_their_mean_size": 118.7}}}]}